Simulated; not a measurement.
{"formula": "Zn2VO3(PO4)", "space_group": "Cm", "property": "surface energy and band edges", "of": {"face": "(0 1 0)", "termination": "Zn, with O at 0.17 Å beneath it as cut"}, "method": {"name": "r²SCAN on a slab, with HSE06 for the band edges that are marked so", "program": "dft", "known_error": "In our tests on ten faces, ionisation energies were on average 0.4 eV off in HSE06 and 0.8 in r²SCAN, and up to 1.1 and 1.7 too low (MgO), and seven faces' affinities 0.3 and 0.4 eV off on average, and up to 0.9 and 1.2; the surface energy is untested."}, "notes": ["The band edges are the crystal's own, and leave out the face's states in the gap.", "The cut breaks 13.4 Zn–O (1.97 to 2.04 Å) bonds per nm², for the two new faces together.", "The slab is bare and stoichiometric. A learned potential (PET-OMat) chose its cut and starting positions, from which r²SCAN relaxed it, with its middle held. A reconstruction may have been missed.", "The remaining notes are on the crystal's structure and ground state.", "In our tests on thirteen oxides of pentavalent V, the gap in r²SCAN was from 13% narrower than the measured one to 30% wider, and more often wider."], "values": {"surface_energy_J_per_m2": 0.77, "ionisation_energy_eV": 7.45, "electron_affinity_eV": 4.8, "ionisation_energy_hse06_eV": 8.26, "electron_affinity_hse06_eV": 4.34, "gap_at_face_eV": 2.43, "filled_surface_states_above_valence_top_eV": 0.22, "tensile_surface_stress_averaged_over_directions_N_per_m": 0.2, "outer_atoms_move_out_from_slab_middle_A": {"Zn": -0.35}}, "structure": {"cell": {"a": 6.43, "b": 8.359, "c": 4.78, "beta": 104.33}, "sites": [["Zn", "4b", 0, 0.1913, 0], ["V", "2a", 0.2612, 0, 0.596], ["P", "2a", 0.7231, 0, 0.4063], ["O", "2a", 0.1135, 0, 0.2444], ["O", "2a", 0.5249, 0, 0.5378], ["O", "2a", 0.9164, 0, 0.6752], ["O", "4b", 0.221, 0.3487, 0.2261], ["O", "4b", 0.2645, 0.1706, 0.7902]], "relaxed_in": "r²SCAN", "starting_structure": "a calculated one from the Open Quantum Materials Database", "slab": {"atoms": 55, "thickness_A": 20.9, "surface_cell": {"a": 4.78, "b": 6.43, "gamma": 75.7}}}, "ground_state": {"method": "r²SCAN", "program": "dft", "energy_above_hull_meV_per_atom": 6, "magnetic_order": "none"}, "run_times": {"this_property": ["The learned potential PET-OMat, first guess at the structure, which DFT may not use (11 atoms): 9 s on 4 vCPUs (Intel Xeon).", "The learned potential PET-OMat, screening and relaxations of candidate slabs, 5 runs (at most 128 atoms): from 82 s (1 face) to 7.3 min (14 faces) on 16 vCPUs (Intel Xeon), summing to 15 min.", "r²SCAN single point, 12 runs: from 14 s (33 atoms, 20 k-points, cell with vacuum) to 6.0 min (99 atoms, 54 k-points, cell with vacuum) on 16 vCPUs (AMD EPYC), summing to 17 min.", "r²SCAN single point, 6 runs: from 11 s (11 atoms, 96 k-points) to 21 s (33 atoms, 6 k-points, cell with vacuum) on 4 vCPUs (AMD EPYC), summing to 95 s.", "r²SCAN relaxation in a fixed cell, 2 runs (12 k-points, cell with vacuum, 6 steps): 17 s (33 atoms) and 27 s (55 atoms) on 16 vCPUs (AMD EPYC).", "r²SCAN single point with band energies (55 atoms, 20 k-points, bands at 29 k-points, cell with vacuum): 46 s on 16 vCPUs (AMD EPYC).", "r²SCAN single point with band energies, 2 runs (11 atoms, bands at 1 k-point): 8 s (80 k-points) and 9 s (75 k-points) on 4 vCPUs (AMD EPYC).", "HSE06 single point with band energies (11 atoms, 80 k-points, bands at 3 k-points): 20 s on 16 vCPUs (AMD EPYC).", "HSE06 single point (33 atoms, 6 k-points, cell with vacuum): 26 s on 16 vCPUs (AMD EPYC).", "Together these used 9.3 vCPU-hours.", "These runs were for 5 cuts of its faces together."]}}